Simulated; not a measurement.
{"formula": "HgAu2O4", "space_group": "I4_1/a", "property": "spin–orbit splittings at the band edges", "method": {"name": "r²SCAN with spin–orbit coupling", "program": "dft", "known_error": "In our tests on 11 semiconductors with no atom heavier than tellurium, r²SCAN's split-off energies were typically 5% under the measured ones (in Carrier and Wei, arXiv:cond-mat/0403409), while its gaps are usually too narrow, and its spin splittings have had only one test against measurement (Sakano et al., arXiv:1205.3005)."}, "notes": ["The bands, and so the gap, were made self-consistent with spin–orbit coupling, with no atom moved.", "The crystal has an inversion, which with time reversal keeps every level twofold, so no band's spins are split."], "caution": "The crystal's structure or ground state is in some doubt; see the notes after the results.", "values": {"r²SCAN_gap_without_the_coupling_eV": 1.05, "r²SCAN_gap_with_the_coupling_eV": 1.03, "valence_top_at": "Γ", "conduction_bottom_at": "Γ", "valence_spin_splitting_meV": 0, "valence_spin_splitting_coefficient_α_eV_Å": 0, "conduction_spin_splitting_meV": 0, "conduction_spin_splitting_coefficient_α_eV_Å": 0}, "structure": {"origin_choice": 2, "cell": {"a": 6.021, "c": 10.221}, "sites": [["Hg", "4a", 0, 0.25, 0.125], ["Au", "8d", 0, 0, 0.5], ["O", "16f", 0.1642, 0.0404, 0.3312]], "relaxed_in": "r²SCAN", "starting_structure": "a guess, made by putting other elements into another crystal's structure, and relaxing or resizing it with learned potentials"}, "ground_state": {"method": "r²SCAN", "program": "dft", "energy_above_hull_meV_per_atom": 0, "magnetic_order": "none"}, "notes_on_the_results": {"notes": ["Without the coupling, neither edge is a threefold level that lies clear of the other bands, so no split-off energy is given.", "The remaining notes are on the crystal's structure and ground state.", "In our tests on compounds of Rh, Ir, Pd, Pt or Au with oxygen or a halogen, so narrow a gap in r²SCAN was typically 45 to 65% narrower than HSE06's, which may itself be too wide."]}, "run_times": {"this_property": ["r²SCAN+SOC single point with band energies (14 atoms, 4×4×4 k-mesh, with a search for the band edges over many further k-points): 7 s on 16 vCPUs (AMD EPYC)."]}}